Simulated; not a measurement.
{"film": "amorphous InGaZnO₄", "gas": "HF", "bond": "Ga–O", "reaction": "Ga–O + HF → Ga–F + H–O", "method": "Plane-wave PAW DFT in VASP 6.6.1, at Γ, in fixed periodic cells with one molecule and no spin. The learned potential PET-MAD, with D3(BJ), proposed paths from each bond's roomiest sides, chose the bonds that DFT repeats, and chose the optimiser's steps. r²SCAN+rVV10 converged every minimum and saddle on its own forces at 400 eV, and relaxed down both sides of each saddle. Vibrations, and the energies that an outcome or a doubt quotes, are also at those settings. The other energies are single points at those structures, at 600 eV and with harder PAW datasets for most non-metals, in r²SCAN+rVV10, r²SCAN, rev-vdW-DF2 and PBE0-D3(BJ), of which the last three may prefer other structures. The top and the products were also tried as a triplet and with opposed spins, in r²SCAN+rVV10.", "cells": "The film is modelled by 6 periodic cells, with no surface, which were chosen from 8 for a low energy and a wide gap. First the learned potential PET-MAD-S 1.6 quenched them from the melt at a median of about 60 K/ps, with springs to keep hot anions from pairing. r²SCAN, in an earlier build of our DFT code, then aged each by keeping whichever of over 100 local disturbances lowered it, and r²SCAN+rVV10 relaxed it to zero stress. This record uses 3 of them, with their atoms relaxed again in VASP.", "atoms_in_a_cell": {"Ga": 15, "In": 15, "O": 60, "Zn": 15}, "check_against_measurements": "These reactions missed our check against the literature, which is thin, and covers only H₂O and H₂ at Si–O, Ge–O, Si–Si and Si–N. With zero-point energies, r²SCAN+rVV10's lowest energies of reaction were 0.5 to 1.6 eV under four measured enthalpies, in silica, a sodium silicate and amorphous silicon, with one sign right. That mean error of 1.1 eV, or 530% of their size, misses both our first mark of 35% and the looser 0.3 eV that replaced it. Looking afterwards, we found each measured value between our lowest and typical ones, so these quickly made cells' most strained bonds are probably weaker than those that such measurements see. Only two of three measured orders were right, as H₂ came out harder to free from silicon than from its nitride. Two barriers met their mark of 25% on average, which says little: H₂'s release from silicon was 36% too high, and SiO₂'s typical barrier for H₂O matched a value that a model only extrapolates from the growth of cracks.", "known_errors": "In 14 such reactions of small molecules, all four functionals put the top too low against CCSD(T), by 0.16 to 0.23 eV on average (12 to 18%). So their agreement doesn't bound the error, and a rate may be 10³ to 10⁴ times too high at 25 °C, though tunnelling would raise the true one. Their energies of reaction were 0.03 to 0.05 eV off (4 to 8%). At 26 bonds in films, none of them a sulphide or selenide, our second DFT code agreed in r²SCAN+rVV10 to about 0.01 eV (1 to 2%). So did a 2×2×2 mesh, but for In₂O₃ and silicon's Si–Si, where it was 0.05 to 0.08 eV higher (3 to 13%). The search can miss the molecule's lowest pose near a bond, which leaves a barrier too low. The rest is by the learned potential. In a cell twice as wide, tops moved by 0.05 eV on average (3%) and products by 0.08 eV (13%), mostly down. The choice of random bonds leaves a typical value unsure by about 0.2 eV (11% of a top, and 27% of an energy of reaction), and a lowest value depends on these cells' few most strained bonds. The search is less sure in a film with a metal. In three of six such cases, twice the effort found a top or products 0.3 to 0.4 eV lower (about half the lowest values' mean size). It moved medians by up to 0.4 eV (45% of their mean size) for H₂O, and by up to 1.9 eV (160%) for HBr in Al₂O₃, so a large molecule's typical values in a dense film mean little.", "definitions": "The molecule H–Y splits across one of the film's bonds M–X, to give M–Y and X–H. Here M is Ga, X is O, and Y is the molecule's F. At a metal, Y usually ends among several cations, of which M is only one and needn't be the nearest, so a film's different bonds can give much the same products. Energies over the free gas include the strain of making room in a cell of fixed volume, which a surface would spare, and which can outweigh the bonds' own energies in a dense film or for a large molecule. The molecule reacts alone, inside the film. A second molecule, a surface, a charge or a radical can lower the barrier greatly. Other reactions, as where H goes to an atom that isn't bonded to M, weren't searched, and may be easier or end lower. These products too may lie lower once they have moved further apart. The top is the path's highest saddle, and the barrier counts from the lowest minimum found before it, which is usually the intact molecule near the bond or bound to M. Its way through the film to that minimum isn't included, and may be the slower step. The potential also proposed other forms of the molecule and of the products near the path's two ends, and the ways between those and the path weren't followed. The energy of reaction is that of the products' lowest form found. Where the film relaxed lower once the gas was taken away, energies count from that. Rates are for one bond, by harmonic transition-state theory, with no tunnelling or back reaction. Only the molecule, M, X and X's own H vibrate, none more softly than 60 cm⁻¹. A prefactor goes with the barrier as given, and so holds the zero-point term. The rate at 1 bar is the rate once there times the chance that a molecule is there, in equilibrium with an ideal gas, and free energies have each gas at 1 bar. The film needn't last at these temperatures.", "search": "The cells have 200 such bonds. The potential searched 24 at random, and 24 more whose tops or products were their cell's lowest in a quicker look at the rest. At the random ones it found products that didn't last at 10, the molecule falling apart once it was put there at 8 and the molecule splitting at another bond first at 6. Those counts aren't DFT's.", "summary_eV": {"the lowest top over the free gas": {"note": "Of the 7 bonds studied, the molecule falls apart with no barrier once it's put there at 6 and splits at another bond first at 1. The lowest start with no barrier lies about 0.8 eV under the free gas, in r²SCAN+rVV10. By the potential, the molecule splits at another bond first at 6 of 24 random bonds, so it may have easier ways to react."}, "the barrier at the bond with the lowest top": {"note": "Of the 7 bonds studied, the molecule falls apart with no barrier once it's put there at 6 and splits at another bond first at 1. By the potential, the molecule splits at another bond first at 6 of 24 random bonds, so it may have easier ways to react."}, "the lowest energy of reaction": {"r²SCAN+rVV10": -1.5, "r²SCAN": -1.29, "rev-vdW-DF2": -1.05, "PBE0-D3(BJ)": -1.34, "note": "M and X stay bonded."}, "a typical top over the free gas": {"note": "Of the 3 typical bonds studied, the molecule falls apart with no barrier once it's put there at 3."}, "a typical barrier": {"note": "None is given at a metal, where it would mostly measure dragging a bound molecule from another cation to a crowded bond."}, "a typical energy of reaction": {"r²SCAN+rVV10": -0.48, "r²SCAN": -0.26, "rev-vdW-DF2": -0.06, "PBE0-D3(BJ)": -0.21, "note": "It's over 3 bonds. The potential found a path of this reaction's own at only 8 of 24 random bonds. M and X stay bonded at 3 of them. A doubt at one of them: With the gas taken from the path's start, the film relaxes to a form 0.11 eV over its first, so energies over the bare film may be too high by as much."}}, "methods_agree_on": {"the sign of the lowest energy of reaction": true, "the sign of a typical energy of reaction": true, "the order of their energies of reaction": true}, "bonds": [{"cell": 2, "atoms_M_and_X": [1, 63], "chosen_for": "low products", "outcome": "Once put beside the bond, the molecule falls apart with no barrier. It was let go from a structure that the potential had relaxed with the molecule held together, which is no minimum, and which r²SCAN+rVV10 at 400 eV puts about 0.6 eV over the free gas. M and X stay bonded in the products.", "over_the_free_gas_and_the_bare_film_eV": {"products": {"r²SCAN+rVV10": -1.5, "r²SCAN": -1.29, "rev-vdW-DF2": -1.05, "PBE0-D3(BJ)": -1.34}}, "r²SCAN+rVV10": {"zero-point_energies_to_add_eV": {"products": 0.1}, "bare_film": {"M's_neighbours_Å": "O 1.82, O 1.85, O 1.89, O 1.95, O 2.29", "X's_neighbours_Å": "Ga 1.84, Ga 1.89, Zn 2.06", "angles_at_X_from_M_degrees": [96, 149], "distances_Å": {"M–X": 1.89}, "Bader_charges": {"M": 1.93, "X": -1.28}, "gap_at_Γ_eV": {"r²SCAN+rVV10": 1.32, "PBE0-D3(BJ)": 3.24}}, "products": {"distances_Å": {"M–X": 2.11, "M–Y": 2.1, "Y–H": 3.37, "X–H": 1.01}, "Bader_charges": {"M": 2.01, "X": -1.33, "Y": -0.8, "H": 0.66}, "Y's_neighbours_Å": "Ga 2.10, In 2.20, Zn 2.36, In 2.62", "other_bonds_changed": {"made": {"In–F(Y)": 1}, "parted": {"In–O": 1}}, "gap_at_Γ_eV": {"r²SCAN+rVV10": 1.38, "PBE0-D3(BJ)": 3.32}}, "atoms_about_M_in_the_products_Å": "Ga(M) 0.00 0.00 0.00; O 1.00 -0.96 -1.22; O -1.80 -0.42 -0.31; O 0.10 1.82 -0.65; F(Y) -0.80 0.92 1.71; O(X) 1.56 0.54 1.32; O 0.18 -1.82 1.12; Ga 1.56 -1.15 2.11; H(H) 2.54 0.76 1.20; Zn 0.85 -2.80 -0.58; In -0.84 3.01 1.02; In -3.22 0.22 1.02; Zn 0.86 1.32 3.35; O 3.39 0.93 -1.23; O -2.40 -0.87 2.80; O 0.71 -0.69 3.66; O 0.47 3.22 2.65; O -3.09 1.79 2.38; O 3.18 -1.90 2.30; O 3.98 0.96 1.62; Zn 4.67 -0.32 0.29; In -2.43 0.81 4.18; In 4.01 3.07 1.50; Ga 4.25 0.90 3.47", "rates": {"25 °C": {"free_energy_of_reaction_eV": -0.98}, "400 °C": {"free_energy_of_reaction_eV": -0.38}, "900 °C": {"free_energy_of_reaction_eV": 0.39}}}}, {"cell": 2, "atoms_M_and_X": [15, 67], "chosen_for": "being typical", "outcome": "Once put beside the bond, the molecule falls apart with no barrier. It was let go from a structure that the potential had relaxed with the molecule held together, which is no minimum, and which r²SCAN+rVV10 at 400 eV puts about 1.3 eV over the free gas. The products' lowest form is 0.18 eV under the path's own end. M and X stay bonded in the products.", "over_the_free_gas_and_the_bare_film_eV": {"products": {"r²SCAN+rVV10": -0.82, "r²SCAN": -0.59, "rev-vdW-DF2": -0.32, "PBE0-D3(BJ)": -0.44}}, "r²SCAN+rVV10": {"zero-point_energies_to_add_eV": {"products": 0.1}, "bare_film": {"M's_neighbours_Å": "O 1.85, O 1.91, O 1.92, O 1.98, O 2.04", "X's_neighbours_Å": "Ga 1.92, Zn 1.94, Zn 2.03, In 2.07", "angles_at_X_from_M_degrees": [102, 105, 109], "distances_Å": {"M–X": 1.92}, "Bader_charges": {"M": 1.93, "X": -1.27}, "gap_at_Γ_eV": {"r²SCAN+rVV10": 1.32, "PBE0-D3(BJ)": 3.24}}, "products": {"distances_Å": {"M–X": 1.93, "M–Y": 1.94, "Y–H": 2.55, "X–H": 1.0}, "Bader_charges": {"M": 2.02, "X": -1.31, "Y": -0.8, "H": 0.66}, "Y's_neighbours_Å": "Ga 1.94, In 2.15, Zn 2.18", "other_bonds_changed": {"made": {"Ga–O": 1, "In–O": 6, "In–F(Y)": 1}, "parted": {"Ga–O": 1, "In–O": 5, "In–O(X)": 1, "O–Zn": 1}}, "gap_at_Γ_eV": {"r²SCAN+rVV10": 1.56, "PBE0-D3(BJ)": 3.52}}, "atoms_about_M_in_the_products_Å": "Ga(M) 0.00 0.00 0.00; O 0.32 1.84 -0.17; O(X) 1.53 -0.60 -1.01; F(Y) -0.18 -1.92 0.25; O -1.79 0.06 0.91; O -0.96 -0.58 -1.71; O 0.61 -0.16 1.96; H(H) 2.07 -1.42 -0.83; Zn -0.62 -1.74 2.38; In -2.67 -1.43 -0.64; Zn 0.33 -1.78 -2.54; Zn 2.52 0.85 -1.73; O -1.66 -3.26 1.70; O -2.01 -3.30 -1.18; In -0.32 -4.03 -0.13; O 1.44 -3.80 0.97; O 3.03 -2.71 -1.10; O 0.70 -3.76 -2.08; O 4.27 0.21 -0.96; O 2.03 -1.97 -3.64; In 4.70 -1.88 -0.28", "rates": {"25 °C": {"free_energy_of_reaction_eV": -0.31}, "400 °C": {"free_energy_of_reaction_eV": 0.27}, "900 °C": {"free_energy_of_reaction_eV": 1.02}}}, "doubts": ["Some of these results are doubtful; see the notes after them."], "notes_on_the_results": {"doubts": ["With the gas taken from the path's start, the film relaxes to a form 0.11 eV over its first, so energies over the bare film may be too high by as much."]}}, {"cell": 3, "atoms_M_and_X": [5, 68], "chosen_for": "being typical", "outcome": "Once put beside the bond, the molecule falls apart with no barrier. It was let go from a structure that the potential had relaxed with the molecule held together, which is no minimum, and which r²SCAN+rVV10 at 400 eV puts about 1.4 eV over the free gas. The products' lowest form is 0.30 eV under the path's own end. M and X stay bonded in the products.", "over_the_free_gas_and_the_bare_film_eV": {"products": {"r²SCAN+rVV10": -0.16, "r²SCAN": 0.08, "rev-vdW-DF2": 0.16, "PBE0-D3(BJ)": 0.14}}, "r²SCAN+rVV10": {"zero-point_energies_to_add_eV": {"products": 0.09}, "bare_film": {"M's_neighbours_Å": "O 1.86, O 1.88, O 1.90, O 1.99, O 2.01", "X's_neighbours_Å": "Ga 1.90, In 2.14, In 2.20, In 2.21", "angles_at_X_from_M_degrees": [95, 97, 134], "distances_Å": {"M–X": 1.9}, "Bader_charges": {"M": 1.94, "X": -1.31}, "gap_at_Γ_eV": {"r²SCAN+rVV10": 1.43, "PBE0-D3(BJ)": 3.34}}, "products": {"distances_Å": {"M–X": 2.01, "M–Y": 2.07, "Y–H": 3.41, "X–H": 1.02}, "Bader_charges": {"M": 1.98, "X": -1.34, "Y": -0.82, "H": 0.64}, "Y's_neighbours_Å": "Ga 2.07, In 2.20", "other_bonds_changed": {"made": {"In–F(Y)": 1, "O–Zn": 2}, "parted": {"Ga–O": 1}}, "gap_at_Γ_eV": {"r²SCAN+rVV10": 1.37, "PBE0-D3(BJ)": 3.28}}, "atoms_about_M_in_the_products_Å": "Ga(M) 0.00 0.00 0.00; O 1.18 -0.41 1.41; O -0.97 -1.60 0.24; O(X) -0.61 1.23 -1.46; O -1.18 1.27 1.02; O 0.76 -1.11 -1.51; F(Y) 1.63 1.20 -0.42; H(H) -1.45 0.79 -1.82; Zn 0.68 -2.44 1.36; Zn 0.39 2.48 1.81; In 0.81 0.35 -3.07; In 3.06 0.66 1.17; In -2.52 2.16 -0.40; O -2.97 0.41 -1.67; In 0.30 3.39 -1.57; O 2.92 -0.28 -2.59; O 0.94 3.80 0.31; O -1.81 -1.78 -3.14; O 2.38 2.48 2.16; O 1.72 2.41 -2.79; Zn 3.38 1.56 -2.08; O -0.86 1.12 -4.09; Ga -3.23 -0.66 -3.19; O 4.01 2.22 -0.29; In -2.49 2.51 -3.97", "rates": {"25 °C": {"free_energy_of_reaction_eV": 0.35}, "400 °C": {"free_energy_of_reaction_eV": 0.93}, "900 °C": {"free_energy_of_reaction_eV": 1.68}}}}, {"cell": 3, "atoms_M_and_X": [8, 40], "chosen_for": "a low top", "outcome": "Once put beside the bond, the molecule falls apart with no barrier. It was let go from a structure that the potential had relaxed with the molecule held together, which is no minimum, and which r²SCAN+rVV10 at 400 eV puts about 0.8 eV under the free gas.", "over_the_free_gas_and_the_bare_film_eV": {"products": {"r²SCAN+rVV10": -1.22, "r²SCAN": -1.01, "rev-vdW-DF2": -0.92, "PBE0-D3(BJ)": -1.01}}, "r²SCAN+rVV10": {"zero-point_energies_to_add_eV": {"products": 0.11}, "bare_film": {"M's_neighbours_Å": "O 1.87, O 1.91, O 1.91, O 1.98, O 2.00", "X's_neighbours_Å": "Ga 1.81, Ga 1.91, In 2.14", "angles_at_X_from_M_degrees": [104, 105], "distances_Å": {"M–X": 1.91}, "Bader_charges": {"M": 1.94, "X": -1.28}, "gap_at_Γ_eV": {"r²SCAN+rVV10": 1.43, "PBE0-D3(BJ)": 3.34}}, "products": {"distances_Å": {"M–X": 2.85, "M–Y": 2.28, "Y–H": 1.49, "X–H": 1.0}, "Bader_charges": {"M": 1.94, "X": -1.32, "Y": -0.8, "H": 0.68}, "Y's_neighbours_Å": "Zn 1.95, Ga 2.28", "other_bonds_changed": {"made": {"Ga–O": 1, "Zn–F(Y)": 1}}, "gap_at_Γ_eV": {"r²SCAN+rVV10": 1.43, "PBE0-D3(BJ)": 3.33}}, "atoms_about_M_in_the_products_Å": "Ga(M) 0.00 0.00 0.00; O 0.21 -0.70 -1.73; O -1.12 1.48 -0.29; O 1.45 -0.33 1.17; O -1.05 -1.29 0.91; F(Y) 1.54 1.44 -0.86; H(H) 1.34 2.03 0.49; O(X) 0.99 2.29 1.39; Zn 2.01 0.26 -2.34; Ga -0.69 3.00 1.37; In 1.77 0.92 2.91; O 0.45 2.52 -3.16; O 3.57 1.41 -2.95; O 3.12 2.53 2.89; O -0.55 3.94 2.94; O 1.54 4.89 0.33; In 3.15 4.14 1.47", "rates": {"25 °C": {"free_energy_of_reaction_eV": -0.7}, "400 °C": {"free_energy_of_reaction_eV": -0.12}, "900 °C": {"free_energy_of_reaction_eV": 0.63}}}}, {"cell": 3, "atoms_M_and_X": [8, 65], "chosen_for": "a low top", "outcome": "By DFT, the molecule splits at another bond first, so only these products are given, as DFT relaxed them from the potential's. M and X stay bonded in the products.", "over_the_free_gas_and_the_bare_film_eV": {"products": {"r²SCAN+rVV10": -1.11, "r²SCAN": -0.9, "rev-vdW-DF2": -0.8, "PBE0-D3(BJ)": -0.91}}, "r²SCAN+rVV10": {"zero-point_energies_to_add_eV": {"products": 0.11}, "bare_film": {"M's_neighbours_Å": "O 1.87, O 1.91, O 1.91, O 1.98, O 2.00", "X's_neighbours_Å": "Ga 1.84, Ga 2.00, In 2.17, In 2.47", "angles_at_X_from_M_degrees": [93, 100, 121], "distances_Å": {"M–X": 2.0}, "Bader_charges": {"M": 1.94, "X": -1.31}, "gap_at_Γ_eV": {"r²SCAN+rVV10": 1.43, "PBE0-D3(BJ)": 3.34}}, "products": {"distances_Å": {"M–X": 2.37, "M–Y": 2.18, "Y–H": 1.7, "X–H": 0.99}, "Bader_charges": {"M": 1.98, "X": -1.32, "Y": -0.79, "H": 0.65}, "Y's_neighbours_Å": "Zn 1.97, Ga 2.18", "other_bonds_changed": {"made": {"Ga–O": 1, "Zn–F(Y)": 1}}, "gap_at_Γ_eV": {"r²SCAN+rVV10": 1.46, "PBE0-D3(BJ)": 3.37}}, "atoms_about_M_in_the_products_Å": "Ga(M) 0.00 0.00 0.00; O -1.37 1.07 -0.75; O 0.34 1.25 1.39; O 0.30 -0.96 -1.65; O -0.90 -1.46 0.90; F(Y) 1.54 1.23 -0.94; O(X) 2.16 -0.37 0.91; H(H) 2.34 0.39 0.30; Zn 2.01 0.00 -2.39; In 1.72 0.60 2.87; Ga 2.82 -2.02 0.33; O 2.66 -1.74 -1.48; O 1.81 -3.10 1.42; O 0.47 2.24 -3.28; O 2.78 -1.05 3.73; O 3.61 1.08 -3.01; O 4.63 -2.05 0.68", "rates": {"25 °C": {"free_energy_of_reaction_eV": -0.59}, "400 °C": {"free_energy_of_reaction_eV": -0.03}, "900 °C": {"free_energy_of_reaction_eV": 0.69}}}}, {"cell": 3, "atoms_M_and_X": [11, 60], "chosen_for": "a low top", "outcome": "Once put beside the bond, the molecule falls apart with no barrier. It was let go from a structure that the potential had relaxed with the molecule held together, which is no minimum, and which r²SCAN+rVV10 at 400 eV puts about 0.3 eV under the free gas. M and X stay bonded in the products.", "over_the_free_gas_and_the_bare_film_eV": {"products": {"r²SCAN+rVV10": -0.86, "r²SCAN": -0.65, "rev-vdW-DF2": -0.52, "PBE0-D3(BJ)": -0.68}}, "r²SCAN+rVV10": {"zero-point_energies_to_add_eV": {"products": 0.1}, "bare_film": {"M's_neighbours_Å": "O 1.84, O 1.84, O 1.86, O 1.87", "X's_neighbours_Å": "Ga 1.84, Ga 1.85, Ga 2.03", "angles_at_X_from_M_degrees": [114, 152], "distances_Å": {"M–X": 1.84}, "Bader_charges": {"M": 1.89, "X": -1.32}, "gap_at_Γ_eV": {"r²SCAN+rVV10": 1.43, "PBE0-D3(BJ)": 3.34}}, "products": {"distances_Å": {"M–X": 1.89, "M–Y": 2.25, "Y–H": 2.57, "X–H": 0.99}, "Bader_charges": {"M": 1.93, "X": -1.32, "Y": -0.82, "H": 0.64}, "Y's_neighbours_Å": "Ga 2.11, Ga 2.25, Zn 2.37", "other_bonds_changed": {"made": {"Ga–F(Y)": 1}, "parted": {"Ga–O(X)": 1}}, "gap_at_Γ_eV": {"r²SCAN+rVV10": 1.46, "PBE0-D3(BJ)": 3.37}}, "atoms_about_M_in_the_products_Å": "Ga(M) 0.00 0.00 0.00; O -0.86 -1.62 0.21; O 0.36 1.32 -1.24; O(X) -0.44 0.88 1.62; O 1.84 -0.31 0.38; F(Y) -2.10 0.53 -0.63; H(H) -1.14 1.57 1.52; Ga -2.71 -1.40 -0.06; Ga -0.67 -0.11 3.23; O 0.38 -1.53 3.14; O -2.94 -1.48 -1.92; O 0.08 3.66 1.60; O -3.97 -0.45 0.97; O -2.20 2.70 2.33; Zn -3.21 0.37 -2.71; Ga -0.22 2.89 3.28; In -3.65 1.15 2.43; O -0.42 1.35 4.36; In -2.10 4.32 0.96", "rates": {"25 °C": {"free_energy_of_reaction_eV": -0.35}, "400 °C": {"free_energy_of_reaction_eV": 0.22}, "900 °C": {"free_energy_of_reaction_eV": 0.94}}}}, {"cell": 3, "atoms_M_and_X": [13, 65], "chosen_for": "being typical", "outcome": "Once put beside the bond, the molecule falls apart with no barrier. It was let go from a structure that the potential had relaxed with the molecule held together, which is no minimum, and which r²SCAN+rVV10 at 400 eV puts about 1.0 eV over the free gas. The products' lowest form is 0.51 eV under the path's own end. M and X stay bonded in the products.", "over_the_free_gas_and_the_bare_film_eV": {"products": {"r²SCAN+rVV10": -0.47, "r²SCAN": -0.27, "rev-vdW-DF2": -0.02, "PBE0-D3(BJ)": -0.33}}, "r²SCAN+rVV10": {"zero-point_energies_to_add_eV": {"products": 0.11}, "bare_film": {"M's_neighbours_Å": "O 1.84, O 1.84, O 1.85, O 1.86", "X's_neighbours_Å": "Ga 1.84, Ga 2.00, In 2.17, In 2.47", "angles_at_X_from_M_degrees": [104, 121, 135], "distances_Å": {"M–X": 1.84}, "Bader_charges": {"M": 1.89, "X": -1.31}, "gap_at_Γ_eV": {"r²SCAN+rVV10": 1.43, "PBE0-D3(BJ)": 3.34}}, "products": {"distances_Å": {"M–X": 1.89, "M–Y": 2.09, "Y–H": 3.28, "X–H": 0.97}, "Bader_charges": {"M": 1.95, "X": -1.29, "Y": -0.8, "H": 0.61}, "Y's_neighbours_Å": "Ga 2.09, Ga 2.09, In 2.12", "other_bonds_changed": {"made": {"Ga–F(Y)": 1, "In–F(Y)": 1}}, "gap_at_Γ_eV": {"r²SCAN+rVV10": 1.51, "PBE0-D3(BJ)": 3.44}}, "atoms_about_M_in_the_products_Å": "Ga(M) 0.00 0.00 0.00; O -1.16 -1.16 0.87; O 1.83 0.07 -0.43; O(X) -0.67 1.68 0.53; O -0.45 0.22 -1.84; F(Y) 0.97 -0.05 1.85; H(H) -0.25 2.44 0.09; Zn 1.18 -0.74 -2.60; Ga 2.65 1.63 0.18; In 0.18 -1.90 2.49; O 1.66 -2.86 1.29; O 2.15 2.43 1.76; Ga -2.99 2.17 -0.28; In -1.15 2.73 2.50; Ga 1.76 1.33 3.22; O -0.05 1.33 3.70; O -2.27 3.50 0.83; O 3.06 0.10 3.45; O 0.88 -1.55 4.39; O 0.13 4.34 2.31", "rates": {"25 °C": {"free_energy_of_reaction_eV": 0.05}, "400 °C": {"free_energy_of_reaction_eV": 0.61}, "900 °C": {"free_energy_of_reaction_eV": 1.33}}}}], "run_times": ["r²SCAN+rVV10 relaxation of the film alone, in VASP, 3 runs (105 atoms): 842 to 3,823 s each on 16 vCPUs (AMD EPYC).", "a search for the reaction's paths with the learned potential PET-MAD and D3(BJ), 3 runs (107 atoms): 3,702 to 4,445 s each on 8 vCPUs (AMD EPYC, Intel Xeon).", "r²SCAN+rVV10 search for the saddle and its two sides, in VASP, with the learned potential PET-MAD choosing the steps, 7 runs (107 atoms): 2,127 to 13,453 s each on 16 vCPUs (AMD EPYC).", "r²SCAN+rVV10 relaxation of the products, in VASP, with the learned potential PET-MAD choosing the steps, 7 runs (107 atoms): 400 to 896 s each on 16 vCPUs (AMD EPYC, Intel Xeon).", "single points in r²SCAN+rVV10, then rev-vdW-DF2, then r²SCAN, then PBE0-D3(BJ), in VASP, 10 runs (2 to 107 atoms): 238 to 16,200 s each on 16 vCPUs (AMD EPYC).", "r²SCAN+rVV10 vibrations of the reacting atoms, by finite differences, in VASP, 14 runs (105 to 107 atoms): 1,679 to 6,666 s each on 16 vCPUs (AMD EPYC, Intel Xeon).", "r²SCAN+rVV10 single points with no spin, opposed spins and as a triplet, in VASP, 7 runs (107 atoms): 2,328 to 4,662 s each on 16 vCPUs (AMD EPYC, Intel Xeon).", "r²SCAN+rVV10 relaxation of the film once the gas is taken out, in VASP, with the learned potential PET-MAD choosing the steps, 7 runs (105 atoms): 1,136 to 4,657 s each on 16 vCPUs (AMD EPYC, Intel Xeon).", "r²SCAN+rVV10 relaxation and vibrations of the free gas, in VASP (2 atoms): 341 s on 16 vCPUs (Intel Xeon)."]}